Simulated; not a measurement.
{"property": "migration barrier of a dopant or an impurity", "host": "Y3Al5O12", "host_structure": "garnet", "guest": "Ti", "defect": "interstitial Ti", "charge": 2, "unpaired_electrons": 2, "choice_of_charge": "A rough first look in r²SCAN tried the charges +4, +3 and +2. This one was taken as the lowest of those over part of the gap. It needn't be the stable one at a given Fermi level.", "definition": "The highest point of the lowest path that was found on which the guest can travel without end in at least one direction, counted from the defect's lowest form (a form is a relaxed local minimum), at a fixed charge and spin. As for diffusion in equilibrium, the path needn't pass through that form, though a guest that starts there has to get out of it first. The guest may take a host atom's site while that atom stays beside it (within 3.3 Å for the lowest form, unless the path has a lower one, and about 4.7 Å on the way, or 0.3 Å more in the larger cell). It leaves out the energy to form the defect, and any trapping at others.", "method": "Plane-wave PAW DFT in our DFT code, on the host's r²SCAN lattice, with the supercell fixed and all atoms free. Forms were relaxed from many starts and joined by climbing-image elastic bands, in r²SCAN at 420 eV, in 80 sites with one mean-value k-point. The search then went on from its low forms and hops in 320 sites with the Γ point. In all it took 225 relaxations and 172 bands in r²SCAN. r²SCAN's barrier is from single points on the deciding structures, at 520 eV with one mean-value k-point. HSE06's adds to each of those the change from r²SCAN to HSE06 in the 80-site cell, where both relaxed the forms and the bands. HSE06 had no search of its own. The number of unpaired electrons was held, and a path on which it changes could be lower. A charged cell has a uniform background, and no correction, which would nearly cancel in a barrier. There is no zero-point, thermal, spin–orbit or added dispersion term.", "known_errors": "Against measured barriers of interstitials, r²SCAN missed 13 in covalent semiconductors, mostly silicon, by 0.11 eV on average (at worst 0.75 too low); 5 of H, Li and He in TiO₂, SnO₂ and In₂O₃ by 0.42 eV on average (at worst 1.15 too low); and 10 loosely measured ones, most in nitrides, by 0.43 eV on average (at worst 1.15 too low). HSE06 did about as well. None was of a halogen or in HfO₂, ZrO₂ or Al₂O₃, and a measured barrier can include trapping or be along a harder direction. The search can miss a lower form or path. A second one, with other random starts and twice the effort, moved 3 of 97 barriers by over 0.1 eV. VASP, on the same structures, came within 0.02 eV of 18 r²SCAN barriers of closed-shell defects in hosts with a gap, on average, and 0.11 at worst.", "migration_barrier_eV": {"r2SCAN": 0.9, "HSE06": 0.84}, "r2SCAN_barrier_is_for_travel": "in all three dimensions", "directions": {"about": "These are r²SCAN's as relaxed, and those by extent count from form A. Directions and planes are in the conventional cell, and stand for their equivalents, which together may span more dimensions than one path does. All but the lowest had a lighter search, and so are upper bounds.", "r2SCAN_barriers_by_extent_of_travel_eV": {"in all three dimensions": 0.9}}, "path": {"about": "Structures and energies here are r²SCAN's as relaxed, before the final single points, and energies count from form A. A letter stands for all of a form's copies by symmetry, and a hop may be taken either way. Up to five of the lowest forms are listed, with those on the path. Other atoms than those named may lie well off their sites.", "forms": {"A": {"r2SCAN_energy_eV": 0.0, "is": "Ti between the sites. Nearest to the guest are 6 O at 1.92 to 2.37 Å."}, "B": {"r2SCAN_energy_eV": 0.35, "is": "Ti between the sites. Nearest to the guest are 6 O at 1.97 to 2.29 Å and 1 Al at 2.39 Å."}, "C": {"r2SCAN_energy_eV": 0.38, "is": "Ti between the sites. Nearest to the guest are 6 O at 1.98 to 2.25 Å."}, "D": {"r2SCAN_energy_eV": 0.59, "is": "Ti between the sites. Nearest to the guest are 6 O at 1.98 to 2.17 Å and 2 Al at 2.30 Å."}, "E": {"r2SCAN_energy_eV": 0.64, "is": "Ti between the sites. Nearest to the guest are 5 O at 1.93 to 2.38 Å."}, "F": {"r2SCAN_energy_eV": 0.75, "is": "Ti between the sites, with a displaced Al atom 2.6 Å from it. Nearest to the guest are 3 O at 1.87 to 2.02 Å and 1 O at 2.31 Å."}}, "hops": [{"hop": 1, "between": ["A", "C"], "largest_moves": "Al by 0.9 Å", "r2SCAN_energies_along_it_eV": [0.0, 0.07, 0.49, 0.43, 0.38]}, {"hop": 2, "between": ["A", "F"], "largest_moves": "Ti by 1.0 Å", "r2SCAN_energies_along_it_eV": [0.0, 0.15, 0.52, 0.77, 0.75]}, {"hop": 3, "between": ["B", "F"], "largest_moves": "Ti by 1.4 Å", "r2SCAN_energies_along_it_eV": [0.35, 0.61, 0.9, 0.79, 0.75], "is_the_highest": true, "its_moments_or_occupations_change_on_the_way": true}, {"hop": 4, "between": ["A", "B"], "largest_moves": "Al by 1.2 Å, Al by 1.1 Å and Ti by 0.7 Å", "r2SCAN_energies_along_it_eV": [0.0, 0.46, 0.61, 0.8, 0.56, 0.35]}], "a_sequence_of_hops_that_repeats": [1, 1, 2, 3, 4, 2, 3, 4], "at_the_highest_saddle": "Nearest to the guest are 2 O at 1.86 to 1.96 Å and 2 O at 2.16 to 2.22 Å."}, "other_spins_with_energies_over_this_lowest_form": [{"unpaired_electrons": 0, "is_a_closed_shell": true, "lowest_form_eV": {"r2SCAN_in_the_smaller_cell": 0.61}, "top_of_its_path_eV": {"r2SCAN_in_the_smaller_cell": 1.48}}], "r2SCAN_as_relaxed_by_sites_in_the_supercell_eV": {"80": 0.84, "320": 0.9, "80, for the larger cell's form and saddle": 0.84}, "structures": {"about": "The cells are the host's r²SCAN ones. The atoms are those within 4.5 Å of the guest, in Å from it, as r²SCAN relaxed them. The saddle needn't lie beside the lowest form.", "space_group": "Ia-3d (230)", "conventional_cell_ang": [[12.009, 0.0, 0.0], [0.0, 12.009, 0.0], [0.0, 0.0, 12.009]], "supercell_ang": [[12.009, 12.009, 0.0], [12.009, -12.009, 0.0], [-12.009, 0.0, -12.009]], "lowest_form": ["Ti 0.00 0.00 0.00", "O -0.24 1.90 -0.06", "O 1.75 -0.62 0.84", "O -2.00 -0.44 -0.51", "O -0.48 -0.57 2.05", "O 0.08 0.24 -2.26", "O 0.15 -2.11 -1.06", "Al -1.03 -1.09 -1.92", "Al 1.17 0.13 2.41", "Al 0.47 2.18 -1.79", "Y 2.05 -1.01 -1.84", "Y 0.53 -2.58 1.34", "O 2.24 1.43 -1.34", "Al -2.56 -0.99 1.31", "Y -2.54 2.17 -0.24", "O 1.23 1.83 2.54", "O -1.88 -2.73 0.95", "O -3.03 0.81 1.61", "O -1.32 2.73 -2.18", "Y 0.50 3.52 1.26", "Al 3.56 -1.01 1.24", "Al 3.48 2.03 -0.21", "O -2.22 -1.63 -3.01", "O -1.92 3.29 1.67", "O 0.89 3.89 -1.17", "O 3.87 -1.55 -0.53", "Al -2.47 2.04 2.77", "O 2.90 -0.39 3.06", "O 4.07 0.83 0.96", "O 2.93 -2.78 1.64", "O -1.26 1.48 3.93", "Al 0.51 -4.00 -1.72", "O 1.10 2.41 -3.54", "O 0.90 -2.26 3.71", "O -2.86 -1.54 3.07", "O -3.70 1.41 -2.08", "Y -4.02 -0.95 -1.73", "O 2.92 3.29 0.88"], "highest_saddle": ["Ti 0.00 0.00 0.00", "O 1.33 0.52 -1.18", "O -1.44 0.46 1.25", "O -1.04 -1.25 -1.42", "O 0.09 -2.13 0.62", "O 1.00 1.75 1.40", "Al -0.68 2.12 1.27", "Al -1.78 -1.98 0.27", "Y 1.60 -1.85 -1.35", "Al 1.41 -1.73 1.77", "O -1.31 2.55 -0.31", "O 2.62 -1.17 0.63", "O 0.79 -0.53 2.90", "Y 2.91 1.30 0.19", "Al -1.63 -0.21 -2.75", "Al 1.46 1.24 -2.85", "Y -3.23 1.27 0.16", "O -0.39 0.88 -3.36", "O -3.40 -1.16 -0.11", "O -2.85 0.92 -2.14", "O -2.24 -2.11 2.04", "Al 1.42 1.23 3.27", "Y -1.74 -0.25 3.37", "O 2.08 -0.58 -3.25", "O 0.78 3.03 -2.39", "O -1.99 -3.62 -0.38", "O -0.45 1.63 3.81", "O 3.18 0.90 2.64", "Y -1.59 2.77 -2.77", "O 3.23 1.67 -2.23", "O -1.03 3.66 2.09", "O 0.75 -2.96 -3.15", "O -2.94 1.73 2.80", "O 2.61 3.66 -0.13"]}, "warnings_in_any_run_including_those_set_aside": {"cutoff_below_recommended": "The cutoff of 420 eV is below the recommended 500 eV.", "changed_orbitals": "An atom's p, d or f electrons moved to other orbitals or atoms between two SCF runs.", "changed_spin": "The magnetic moment of an atom or the cell changed by 0.3 Bohr magnetons between two SCF runs.", "neb_electronic_states": "The barrier may be based on energies from two different electronic states.", "neb_end_point": "The last end point is at least 0.635 eV higher than another geometry on the same side of the energy maximum, so the barrier from this end point is underestimated."}, "run_times": ["a first look at one charge, with several r²SCAN relaxations side by side, in our DFT code (81 atoms): 345 s on 16 vCPUs (AMD EPYC).", "a stretch of the search, which is many r²SCAN relaxations and elastic bands, in our DFT code, 6 runs (81 to 321 atoms): 4,019 to 6,787 s each on 16 vCPUs (AMD EPYC, Intel Xeon).", "r²SCAN single point, in our DFT code, 6 runs (81 atoms): 11 to 21 s each on 16 vCPUs (AMD EPYC, Intel Xeon).", "r²SCAN single point, at the higher cutoff and on the finer mesh, in our DFT code, 4 runs (321 atoms): 118 to 206 s each on 16 vCPUs (AMD EPYC).", "relaxations in r²SCAN and then in HSE06, in our DFT code (81 atoms): 160 s on 16 vCPUs (AMD EPYC).", "elastic bands in r²SCAN and then in HSE06, with their ends' relaxations, in our DFT code, 3 runs (81 atoms): 835 to 931 s each on 16 vCPUs (AMD EPYC).", "HSE06 single point, in our DFT code (81 atoms): 89 s on 16 vCPUs (AMD EPYC)."]}